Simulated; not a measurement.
{"subject": "2H-WS₂ with Sb on 6.25% of the S sites (2.3×10²¹ cm⁻³)", "series": ["Dopants on 6.25% of the S sites of 2H-WS₂ (2.3×10²¹ cm⁻³)", "Sb on S in 2H-WS₂"], "host": {"name": "2H-WS₂", "space_group": "P6_3/mmc", "conventional_vectors_ang": {"a": [3.17, 0.0, 0.0], "b": [-1.585, 2.746, 0.0], "c": [0.0, 0.0, 12.494]}, "about": "Its lattice was relaxed beforehand in our DFT code, with r²SCAN+rVV10. It's the bulk layered crystal, and not a monolayer. Where the cell has several layers, only one holds a dopant.", "conduction_edge_at": "0.53 of the way from Γ to K", "valence_edge_at": "Γ"}, "cell": {"about": "One neutral dopant in a periodic cell with the undoped lattice, so the dopants form an ordered array, all of them substitutional, with no pairs, clusters or compensating defects. It doesn't show whether so much can be dissolved, or how much of it would be active in a real sample. In particular, one neutral dopant can't form a negative DX centre by taking another's electron.", "formula": "W8S15Sb", "nearest_dopants_apart_ang": 6.3, "vectors_ang": [[3.17, 5.491, 0.0], [-3.17, 5.491, 0.0], [0.0, 0.0, 12.494]]}, "structure": {"method": "r²SCAN+rVV10 in VASP 6.6.1 (our patched build), on a k-mesh of 4×4×4, shifted off Γ, with our own optimiser. PBEsol first relaxed 6 starts with no symmetry in a cell of 72 atoms: the dopant on its site, with its neighbours moved out or in, with a bond broken in either of two ways, and shaken. r²SCAN+rVV10 then relaxed the lowest few there, each with the symmetry that it nearly had, and the best once more with no symmetry and a bond stretched. The lowest, and up to three others that might be lower at this concentration, were then relaxed in this cell. A form with less symmetry is taken only if it's lower by about 0.03 eV. In r²SCAN+rVV10, a dopant whose valence differs from the replaced atom's began with a moment, and unless one is given lost it, or was lower without it. A hybrid's own relaxation, which wasn't run, might trap a carrier that this leaves free. On a k-mesh of 6×6×6, shifted off Γ, the best form's forces were large, so it was relaxed again there.", "site": "S site, beside 3 W", "point_group": "3m", "keeps_the_site's_symmetry": true, "dopant's_move_ang": 0.39, "bonds_ang": ["W 2.752", "W 2.752", "W 2.752"], "moment_bohr_magnetons": 0.56, "the_replaced_atom's_bonds_ang": ["W 2.409", "W 2.409", "W 2.409"], "atoms_near_the_dopant_ang": ["Sb 0.000 0.000 0.000", "W 0.000 1.830 2.055", "W 1.585 -0.915 2.055", "W -1.585 -0.915 2.055"]}, "lattice_strain": {"method": "r²SCAN+rVV10 in VASP 6.6.1 (our patched build): the doped cell's stress, less the undoped cell's and corrected for the plane waves' cutoff and the forces left on its atoms, over the host's stiffness. This is the strain that would free the cell, to first order, averaged over the dopant's orientations. It includes the free carriers' own effect. The bands below are at the undoped lattice, and the gap's further change is the undoped host's under this strain, in r²SCAN+rVV10.", "known_error": "Against measured lattices, for 17 dopants in Si, Ge, diamond, GaAs, GaSb and two oxides, the median error in the strain over the dopants' density was 0.25 Å³, or 9%, with every sign right, which passed our check. In those oxides, Nb's in SrTiO₃ was 1% too large, and Sn's in In₂O₃ 37% too small. It has no layered host.", "mean_linear_strain_percent": 0.996, "by_axis_percent": {"across c": 0.455, "along c": 2.078}, "linear_strain_over_the_dopants'_density_ang3": 4.33, "gap's_further_change_eV": 0.103}, "bands": {"method": "Each method is a self-consistent run in VASP 6.6.1 (our patched build) on the structure above, with a Gaussian smearing of 0.08 eV and no spin–orbit coupling. Our own script unfolds its orbitals by projecting them on the host's Bloch states. A doped cell's band edge is where most of the weight of the host's edge state has gone, so the dopant's own states may lie in the gap beyond it. Where the dopant splits degenerate states, an edge or valley is the mean of those that fold onto one k-point of the cell. Changes are from the same cell with no dopant, and an edge's own shift is against the mean potential at the cores of the host's atoms beyond the dopant's neighbours. A share on an atom is that of the weight within all the atoms' spheres. Carriers count as free where over half of their orbital (or 35%, if that gives a whole number of them) lies on the host's few states nearest the edge, or nearly all on its nearest dozen, and the edge itself holds some. Two filled orbitals that share one such state evenly count as one. The plane waves reach 330 eV, with the PAW files S_GW, Sb_GW and W_sv.", "known_error": "Which of a dopant's carriers are bound, and its own levels, weren't checked against measurements, and one dopant in a cell can't be a mixture of charge states. Mo on 6.25% of In₂O₃'s In sites has no free electrons here in HSE06, though measured Mo-doped films have 2 to 5×10²⁰ cm⁻³. In our tests on F in ZnO and Al in Si, a cutoff of 620 eV with finer grids moved the meta-GGAs' change of gap, Fermi level and mass by at most 1%. For Al in 54 atoms of Si, a finer k-mesh moved HSE06's by 3%, 1% and under 1%. The array's shape matters. For 147 dopants in two shapes of cell, scaled to one concentration, r²SCAN's change of gap differed by a median of 0.012 eV (28% of it), and for one in ten by over 0.04 eV, or more than its own size.", "HSE06, a screened hybrid": {"k_mesh": "3×3×3, through Γ", "spin": "It was started with a moment, and the array's moments are all parallel. An edge's level is the two spins' mean.", "outcome": "The dopant mixes so strongly with the host's valence band that its holes are neither clearly free nor clearly bound, so they are given no number, Fermi level or mass.", "moment_bohr_magnetons": {"in_the_dopant's_sphere": 0.09, "in_its_neighbours'": 0.09}, "undoped_gap_eV": 1.576, "gap_change_eV": -0.243, "conduction_edge": {"shift_eV": 0.003, "weight_kept_percent": 92, "on_the_dopant_percent": 4.1, "split_in_the_minority_spin_between": [{"shift_eV": -0.03, "weight_percent": 55}, {"shift_eV": 0.027, "weight_percent": 20}, {"shift_eV": 0.124, "weight_percent": 18}], "minority_spin_over_majority_eV": 0.017}, "valence_edge": {"shift_eV": 0.247, "weight_kept_percent": 93, "on_the_dopant_percent": 4.8, "minority_spin_over_majority_eV": 0.034}, "next_valleys": [{"band": "conduction", "at": "0.25 of the way from K to H", "from_the_edge_when_undoped_eV": 0.125, "change_eV": null}]}, "r²SCAN, a meta-GGA": {"k_mesh": "6×6×6, shifted off Γ", "spin": "It was started with a moment, and the array's moments are all parallel. An edge's level is the two spins' mean.", "outcome": "The dopant mixes so strongly with the host's valence band that its holes are neither clearly free nor clearly bound, so they are given no number, Fermi level or mass.", "moment_bohr_magnetons": {"in_the_dopant's_sphere": 0.13, "in_its_neighbours'": 0.16}, "undoped_gap_eV": 1.149, "gap_change_eV": -0.16, "conduction_edge": {"shift_eV": 0.012, "weight_kept_percent": 92, "on_the_dopant_percent": 3.6, "split_in_the_minority_spin_between": [{"shift_eV": -0.016, "weight_percent": 55}, {"shift_eV": 0.032, "weight_percent": 19}, {"shift_eV": 0.127, "weight_percent": 18}], "minority_spin_over_majority_eV": 0.021}, "valence_edge": {"shift_eV": 0.172, "weight_kept_percent": 93, "on_the_dopant_percent": 4.5, "minority_spin_over_majority_eV": 0.035}, "next_valleys": [{"band": "conduction", "at": "0.25 of the way from K to H", "from_the_edge_when_undoped_eV": 0.168, "change_eV": null}]}, "TASK, a meta-GGA made for band gaps": {"k_mesh": "6×6×6, shifted off Γ", "spin": "It was started with a moment, and the array's moments are all parallel. An edge's level is the two spins' mean.", "outcome": "The dopant mixes so strongly with the host's valence band that its holes are neither clearly free nor clearly bound, so they are given no number, Fermi level or mass.", "moment_bohr_magnetons": {"cell": 0.63, "in_the_dopant's_sphere": 0.14, "in_its_neighbours'": 0.18}, "undoped_gap_eV": 1.374, "gap_change_eV": -0.202, "conduction_edge": {"shift_eV": -0.001, "weight_kept_percent": 90, "on_the_dopant_percent": 2.9, "split_in_the_minority_spin_between": [{"shift_eV": -0.02, "weight_percent": 50}, {"shift_eV": 0.027, "weight_percent": 22}, {"shift_eV": 0.089, "weight_percent": 18}], "minority_spin_over_majority_eV": 0.028}, "valence_edge": {"shift_eV": 0.201, "weight_kept_percent": 92, "on_the_dopant_percent": 4.1, "minority_spin_over_majority_eV": 0.056}, "next_valleys": [{"band": "conduction", "at": "0.25 of the way from K to H", "from_the_edge_when_undoped_eV": 0.022, "change_eV": null}]}, "LAK, a meta-GGA made for gaps and bonding": {"k_mesh": "6×6×6, shifted off Γ", "spin": "It was started with a moment, and the array's moments are all parallel. An edge's level is the two spins' mean.", "outcome": "The dopant mixes so strongly with the host's valence band that its holes are neither clearly free nor clearly bound, so they are given no number, Fermi level or mass.", "moment_bohr_magnetons": {"cell": 0.69, "in_the_dopant's_sphere": 0.15, "in_its_neighbours'": 0.18}, "undoped_gap_eV": 1.193, "gap_change_eV": -0.177, "conduction_edge": {"shift_eV": 0.017, "weight_kept_percent": 91, "on_the_dopant_percent": 3.4, "split_in_the_minority_spin_between": [{"shift_eV": 0.006, "weight_percent": 71}, {"shift_eV": 0.133, "weight_percent": 19}], "minority_spin_over_majority_eV": 0.032}, "valence_edge": {"shift_eV": 0.194, "weight_kept_percent": 92, "on_the_dopant_percent": 5.1, "minority_spin_over_majority_eV": 0.061}, "next_valleys": [{"band": "conduction", "at": "0.25 of the way from K to H", "from_the_edge_when_undoped_eV": 0.162, "change_eV": null}]}}, "run_times": ["PBEsol relaxation of a doped cell in VASP, 6 runs (72 atoms): 358 to 762 s each on 8 vCPUs (AMD EPYC, Intel Xeon).", "r²SCAN+rVV10 relaxation of a doped cell in VASP, 3 runs (24 to 72 atoms): 335 to 2,154 s each on 32 vCPUs (AMD EPYC).", "r²SCAN+rVV10 relaxation of a doped cell in VASP (24 atoms): 544 s on 8 vCPUs (AMD EPYC).", "r²SCAN bands of the doped cell in VASP, 2 runs (24 atoms): 381 to 446 s each on 16 vCPUs (AMD EPYC).", "r²SCAN+rVV10 relaxation of a doped cell in VASP (24 atoms): 352 s on 16 vCPUs (Intel Xeon).", "r²SCAN+rVV10 stress of the doped cell in VASP, 2 runs (24 atoms): 794 to 1,583 s each on 16 vCPUs (Intel Xeon).", "r²SCAN+rVV10 stress of the undoped cell in VASP (24 atoms): 889 s on 8 vCPUs (AMD EPYC).", "r²SCAN bands of the undoped cell in VASP (24 atoms): 267 s on 16 vCPUs (AMD EPYC).", "r²SCAN bands of the undoped cell with carriers in a uniform background in VASP (24 atoms): 276 s on 16 vCPUs (AMD EPYC).", "TASK bands of the doped cell in VASP (24 atoms): 360 s on 16 vCPUs (AMD EPYC).", "TASK bands of the undoped cell in VASP (24 atoms): 322 s on 16 vCPUs (AMD EPYC).", "TASK bands of the undoped cell with carriers in a uniform background in VASP (24 atoms): 290 s on 16 vCPUs (AMD EPYC).", "LAK bands of the doped cell in VASP (24 atoms): 496 s on 16 vCPUs (Intel Xeon).", "LAK bands of the undoped cell in VASP (24 atoms): 316 s on 16 vCPUs (AMD EPYC).", "LAK bands of the undoped cell with carriers in a uniform background in VASP (24 atoms): 334 s on 16 vCPUs (AMD EPYC).", "HSE06 bands of the doped cell in VASP (24 atoms): 7,735 s on 32 vCPUs (Intel Xeon).", "HSE06 bands of the undoped cell in VASP (24 atoms): 3,518 s on 32 vCPUs (AMD EPYC).", "HSE06 bands of the undoped cell with carriers in a uniform background in VASP (24 atoms): 3,606 s on 32 vCPUs (Intel Xeon)."]}